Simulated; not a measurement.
{"formula": "Ba2Sc2Sn2O", "space_group": "I4/mmm", "property": "optical response and colour of a metal", "method": {"name": "r²SCAN", "program": "dft", "known_error": "In our tests on 21 metals, its reflectance near 633 nm missed the measured one by 4 percentage points in the median, but by 19 to 28 in copper, TiN and AuAl₂, and in an earlier test by 38 in VN."}, "notes": ["The spectrum is that of independent particles, without local fields or spin–orbit coupling. The free electrons' damping isn't calculated, but taken as 0.1 eV. The transitions between bands are smeared by 0.1 eV, and their lifetimes, which would smooth peaks and dips, are left out.", "A reflectance is a flat surface's at normal incidence, and the colour is that of its mirror reflection in daylight. They and ε are means over polarisations. The film is free-standing and has that mean ε, and the sunlight is AM1.5G. The sphere is far smaller than the wavelength, and a value for a range is a mean over photon energy. The dip is the lowest clear local minimum from 390 to 750 nm, and its place is only rough."], "caution": "Some of these results are doubtful; see the notes after them.", "structure": {"cell": {"a": 4.629, "c": 18.158}, "sites": [["Ba", "4e", 0, 0, 0.1677], ["Sc", "4c", 0, 0.5, 0], ["Sn", "4e", 0, 0, 0.3885], ["O", "2a", 0, 0, 0]], "relaxed_in": "r²SCAN", "starting_structure": "a calculated one from the Alexandria database"}, "values": {"unscreened_plasma_energy_of_free_electrons_eV": null, "polarisation_of_plasmon_and_onset": "none, as they are those of the mean ε", "lowest_plasmon_eV": null, "interband_onset_eV": null, "reflectance_percent": {"450 nm": 37, "550 nm": 41, "633 nm": 36, "650 nm": 38}, "permittivity_at_633_nm": {"ε1": 5.5, "ε2": 9.8}, "dip_in_reflectance": {"wavelength_nm": 620, "reflectance_percent": 35}, "interband_ε2": {"0.5 eV": 15, "0.75 eV": 19, "1 eV": 15, "1.25 eV": 13, "1.5 eV": 15, "2 eV": 9.5, "3 eV": 11, "5 eV": 6.8}, "colour_CIELAB": {"L*": 69, "a*": -2, "b*": 2, "C*": 3}, "sunlight_absorbed_by_an_opaque_piece_percent": 58, "daylight_through_a_10_nm_film_percent": 37, "width_of_hyperbolic_range_eV": 0.0, "absorption_of_a_small_sphere_in_water_um2_per_um3": {"400 to 700 nm": 15, "700 to 1350 nm": 5.5}, "mean_interband_ε2_from_800_to_2500_nm": 16}, "ground_state": {"method": "r²SCAN", "program": "dft", "energy_above_hull_meV_per_atom": 18, "magnetic_order": "none"}, "notes_on_the_results": {"notes": ["In this method it is a semimetal, whose few free carriers depend on how the Fermi level is smeared. Their plasma energy comes out about 0.2 eV (0.3 across c and 0.1 along c), which is too rough to count as a value, and the plasmon gets none either.", "Up to 8 eV, the mean ε₂ of the transitions between bands has local peaks of 20 at 0.7 eV and 13 at 3.2 eV. It is already over 1 at 0.3 eV, the lowest energy that is looked at, so no onset is given.", "Between 0.5 and 5 eV, a small sphere of it in water absorbs with its most prominent peak at 3.79 eV, where its cross-section for each volume is 59 μm² per μm³ and ε is −1.8 + 5.2i for the polarisation that absorbs most. The sphere's plasmon needs ε₁ near −3.5 and a small ε₂.", "From 4.24 eV to 5.22 eV, ε₁ is negative for one polarisation and positive for another, and that is the widest of several such stretches. But to count as hyperbolic it has to be larger in size than ε₂ in both, and no such range is 0.05 eV wide. Within that stretch it comes nearest at 4.48 eV, where ε is 2.0 + 4.6i across c and −2.3 + 8.3i along c.", "The remaining notes are on the crystal's structure and ground state.", "The ground state's bands, in r²SCAN, touch or overlap only slightly, and that functional can close a real gap."]}, "run_times": {"this_property": ["r²SCAN single point with independent-particle optics (7 atoms, 400 k-points, 200-point k-mesh for the optics, 112 bands, k·p interpolation between the k-points): 65 s on 4 vCPUs (AMD EPYC)."]}}